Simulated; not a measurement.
{"formula": "CoPtCl6", "space_group": "C2/c", "property": "refractive index and optical absorption", "method": {"name": "r²SCAN+U+rVV10 by independent particles, moved to HSE06's gap, without excitons, local fields, phonons or spin–orbit coupling", "program": "dft", "known_error": "We have no test on magnets, and in our tests on 54 other crystals with direct gaps over 1.2 eV, it missed the refractive index measured below the gap by 3% on average."}, "notes": ["In a magnet one shift for all transitions is crude, and those within an ion's own shell, which colour many such crystals, are missing. Local fields would lower the index and the absorption most for light polarised perpendicular to its layers. In our tests on four layered semiconductors, that index less the one within the layers was 0.2 to 0.6 too high, so a large birefringence may be half the real one, and a small one many times too small or of the wrong sign. If p, d or f levels of Pt form a band edge, spin–orbit coupling mixes them, which can brighten a weak or forbidden transition, though not one that parity forbids.", "The onsets share the error of HSE06's gap. In our tests on 44 magnetic insulators of 3d metals, HSE06 missed the measured gap, mostly an edge of absorption, by 0.7 eV on average, and was usually too wide.", "Coordinates of k are in the reciprocal axes of the conventional cell.", "The remaining notes are on the crystal's structure and ground state.", "The crystal's structure is within 0.1 Å of space group P-31c.", "In our tests on five chlorides and bromides, the gap in r²SCAN with a U was up to 1.5 eV too narrow.", "r²SCAN+U+rVV10 can choose the wrong magnetic order, or give one to a crystal that really has none.", "With a U, an order of the d orbitals can distort a crystal far more than it really does."], "values": {"refractive_index_at_long_wavelengths": 2.14, "electronic_permittivity": 4.57, "refractive_index_at_589_nm": 2.25, "refractive_index_at_589_nm_by_polarisation": {"along c": 2.21, "along a": 2.27, "along b": 2.28}, "birefringence_at_long_wavelengths": 0.057, "birefringence_at_589_nm": 0.068, "abbe_number": 12, "onset_of_direct_absorption_at_1_per_μm_eV": 3.23, "onset_above_band_gap_eV": 0.09, "onset_of_direct_absorption_at_10_per_μm_eV": 3.44, "direct_absorption_at_589_nm_per_μm": 0, "efficiency_of_an_ideal_solar_cell_0.5_μm_thick_by_direct_absorption_percent": 2.6}, "structure": {"cell": {"a": 6.042, "b": 10.537, "c": 11.353, "beta": 90.42}, "sites": [["Co", "4e", 0, 0.0004, 0.25], ["Pt", "4e", 0, 0.3333, 0.25], ["Cl", "8f", 0.1473, 0.1738, 0.3691], ["Cl", "8f", 0.1654, 0.4881, 0.3686], ["Cl", "8f", 0.1856, 0.1617, 0.8679]], "relaxed_in": "r²SCAN+U+rVV10 (U = 2.3 eV on Co)", "starting_structure": "a guess, made by putting other elements into another crystal's structure, and relaxing or resizing it with learned potentials"}, "ground_state": {"method": "r²SCAN+U+rVV10", "program": "dft", "energy_above_hull_meV_per_atom": 0, "magnetic_order": "antiferromagnetic"}, "notes_on_the_results": {"notes": ["Every transition is moved up by 1.01 eV, which makes the least direct gap 3.17 eV, as in HSE06. The band gap in HSE06 is 3.14 eV, and without phonons nothing is absorbed between the two.", "The transition across r²SCAN+U+rVV10's least direct gap, at a point near k = (0.42, 0, 0.37), is forbidden or nearly so: its Kane energy 2|p|²/m is under 0.01 eV. The first transition at that point whose mean Kane energy is 1 eV or more lies 1.71 eV higher.", "The polarisations' onsets lie close together: their spread, from where one reaches 1 per μm to where all do, is 0.07 eV.", "Up to 10 eV, the mean ε₂, smoothed by 0.1 eV, has peaks of 3.7 at 3.8 eV, 4.7 at 4.4 eV, 5.3 at 5.0 eV and 5.7 at 6.6 eV.", "Sunlight (AM1.5G) offers 1.2 mA/cm² above the band gap of 3.14 eV, of which a film 500 nm thick on a mirror, with no reflection at its front, absorbs 1.0. With only the radiative loss of a perfect absorber with that gap, a film's efficiency would be 2.6%.", "The remaining notes are on the crystal's structure and ground state.", "The crystal's relaxation began in space group P-31c with 16 atoms in the primitive cell, and didn't keep that symmetry."]}, "run_times": {"this_property": ["HSE06 single point with band energies (16 atoms, 24 k-points, bands at 9 k-points, spin-polarised): 85 s on 16 vCPUs (AMD EPYC).", "r²SCAN+U+rVV10 single point with independent-particle optics (16 atoms, 108 k-points, 165 bands, k·p interpolation between the k-points, spin-polarised): 73 s on 16 vCPUs (AMD EPYC).", "r²SCAN+U+rVV10 single point with independent-particle optics (16 atoms, 108 k-points, 1 k-point for the optics, 47 empty bands, spin-polarised): 61 s on 16 vCPUs (AMD EPYC).", "Together these used 58 vCPU-minutes."]}}